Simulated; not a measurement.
{"formula": "AcRhH6", "space_group": "R-3m", "property": "Bader charges", "method": {"name": "r²SCAN, with Bader's analysis of the density", "program": "our DFT code", "known_error": "In our tests on over 100 crystals, our DFT code's and VASP's mean charges of an element differed by 0.01 e in the median, and by about 0.3 e at most, in perchlorates, where our DFT code's match a calculation with all the electrons."}, "notes": ["A Bader charge is not an oxidation state: in a salt it's usually smaller, and in an alloy it also counts how the atoms share the space.", "Our own script averages the atoms' charges, and gives any maximum of the density on a bond between two like atoms of a non-metal or metalloid to those atoms.", "The values leave out spin–orbit coupling.", "The remaining notes are on the crystal's structure and ground state.", "The gap in r²SCAN is typically 20 to 30% too narrow, by our tests."], "structure": {"cell": {"a": 4.805, "c": 12.141}, "sites": [["Ac", "3a", 0, 0, 0], ["Rh", "3b", 0, 0, 0.5], ["H", "18h", 0.1678, 0.8322, 0.2403]], "relaxed_in": "r²SCAN", "starting_structure": "a calculated one from the Alexandria database"}, "values": {"mean_charges_e": {"Ac": 2.16, "Rh": 0.07, "H": -0.37}, "mean_basin_volumes_Å3": {"Ac": 23.2, "Rh": 16.9, "H": 6.8}}, "ground_state": {"method": "r²SCAN", "program": "our DFT code", "energy_above_hull_meV_per_atom": 0, "magnetic_order": "none"}, "run_times": {"this_property": ["Our DFT code, r²SCAN single point with Bader charges (8 atoms, 8×8×8 k-mesh): 20 s on 4 vCPUs (Intel Xeon)."]}}